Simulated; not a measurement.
{"step": "CH3C(CH)C(CH2)CH3* → CH3C(C)C(CH2)CH3* + H*", "face": "CsCl-type RuSi(110)", "about": "Part of a network of reactions for the thermal atomic layer deposition of RuSi on itself. The slab was cut from the crystal at rev-vdW-DF2's lattice (a = 2.931 Å), and is 6.3 Å thick, with its lowest 50% of atoms held and Ru and Si outermost. In rev-vdW-DF2 it had the lowest surface energy of 8 endings of 5 low-index faces that aren't polar, each in its smallest cell, at chemical potentials midway between those of the film's equilibria with its two neighbouring solids. In rev-vdW-DF2's tests of this slab with Cl, CO and an adatom, a finer k-mesh than the energies' moved an energy of adsorption by up to 0.03 eV (1.5%), a wider cell (where the site was the same) by 0.02 eV (1.1%), and more held layers by 0.04 eV (2.2%), where the percentages are of those energies' mean size. The film is taken to be this form of the crystal, though it may grow in another, or be amorphous.", "method": "Plane-wave PAW DFT in our DFT code. rev-vdW-DF2 made the structures and vibrations, from starts that learned potentials proposed, and r²SCAN+rVV10, optB88-vdW and RPBE are single points on those structures. optB88-vdW is close kin to rev-vdW-DF2, so their agreement shows little, and RPBE has no dispersion, so it binds large fragments too weakly. A star marks what is adsorbed. Each fragment is alone in its cell on a clean face, where a film that grows is crowded and rough. Energies are electronic, with no zero-point energy unless they say so. The slab is Ru32Si32, with its lowest 32 atoms held, in a cell of 0.97 nm² by 22.5 Å, with a dipole correction. Its k-mesh is 2×2 shifted for structures and 3×3 for energies, which are extrapolated from a Gaussian smearing of 0.2 eV. Each energy had a search for lower electronic states. rev-vdW-DF2's also tested for a magnet, and the other methods have spin only where it found one. Wavenumbers are with the slab held still, so by the reduced mass the stretch of a bond to one of its atoms is too low, by up to about half where that atom is much the lighter. Reactants and products are each at their lowest found, and apart, from runs that aren't among those timed here. Atoms count as bonded within 1.22 times the sum of their covalent radii plus 0.1 Å, and hollows of different stacking aren't told apart.", "search": "The learned potential PET-MAD began 18 scans and 40 guesses with the bonds half made, and refined the lowest, which it also tried at 24 other places. Another learned potential climbed from 32 copies of the lowest tops. DFT tried 3 of the lowest paths, and a lower one may exist. Moves between sites and conformers are taken to be faster than the step. One calculator jumped between all these structures, which is the likely cause of any warning on its trajectory's energy.", "known_errors": ["Against 15 barriers of small molecules on Ru, Rh, Ir and NiAl, derived from measurements (three are those of functionals that match molecular beams, one of them RPBE), the mean absolute error was 0.41 eV (46% of the mean size) in rev-vdW-DF2, 0.50 (55%) in r²SCAN+rVV10, 0.35 (39%) in optB88-vdW and 0.16 (18%) in RPBE. On average rev-vdW-DF2 put the 7 from the gas 0.56 eV (77%) too low, the 5 splittings on the surface 0.29 eV (31%) too low and the 3 recombinations 0.28 eV (22%) too high. In rev-vdW-DF2, 29 differences between them of over 0.2 eV (0.87 on average) were 58% off, and 86% had the right sign. So rev-vdW-DF2 missed our pass mark (0.2 eV and 25%, with differences under 50% off and 85% right in sign). RPBE met it. Trends between faces are barely tested. No measured case had a halogen, a precursor or a large ligand, or was on Mo or a silicide.", "A random 162 steps were searched again on PET-MAD alone, about three times as hard and from another seed. In rev-vdW-DF2 its top was over 0.1 eV lower (about 14% of a typical barrier) in 24, and that much higher in 11. Only 10 of the lower ones were converged saddles that lead to the products, and those were at most 0.5 eV lower.", "As a test of the program alone, VASP made r²SCAN+rVV10 single points on the same structures for 1099 steps of smaller fragments without spin. Its barriers differed from our DFT code's by a mean 0.004 eV (0.6% of their mean size), and by at most 0.03."], "outcome": "The top is a saddle that was converged on DFT's forces, with a negative curvature along its mode. DFT relaxations from its two sides gave the structures before and after it. Those could stop at 0.05 eV/Å, so either may be a shelf and no true minimum.", "top_above_the_reactants_eV": {"rev-vdW-DF2": 0.61, "r²SCAN+rVV10": 0.59, "optB88-vdW": 0.65, "RPBE": 0.68, "range": "0.09 eV, 14% of their mean size (0.06 eV without RPBE)"}, "reaction_energy_eV": {"rev-vdW-DF2": 0.23, "r²SCAN+rVV10": 0.21, "optB88-vdW": 0.17, "RPBE": 0.29, "range": "0.12 eV, 53% of their mean size (0.06 eV without RPBE)", "signs": "agree"}, "rates": {"about": "By transition-state theory, at kT/h over the highest in free energy of the top and the two sides, with no tunnelling, diffusion or count of equivalent paths. Where two fragments meet, a constant is per site, and is to be multiplied by both coverages. The adsorbate's atoms vibrate harmonically on a rigid slab, with imaginary modes and those under 50 cm⁻¹ raised to that, which understates the entropy of what is loosely bound.", "°C": [200, 300, 400], "forward": {"rev-vdW-DF2_zero_point_change_to_the_top_eV": -0.19, "rev-vdW-DF2_prefactor_over_the_top_at_300_°C_per_s": "7.1e+13", "log10_rate_constant_per_s": {"rev-vdW-DF2": [9.3, 10.2, 10.8], "r²SCAN+rVV10": [9.5, 10.3, 11.0], "optB88-vdW": [8.8, 9.8, 10.5], "RPBE": [8.5, 9.6, 10.3], "range": [1.0, 0.7, 0.7], "range_without_RPBE": [0.7, 0.5, 0.5]}}, "backward": {"rev-vdW-DF2_zero_point_change_to_the_top_eV": -0.03, "rev-vdW-DF2_prefactor_over_the_top_at_300_°C_per_s": "2.1e+13", "log10_rate_constant_per_s": {"rev-vdW-DF2": [9.7, 10.4, 10.9], "r²SCAN+rVV10": [9.6, 10.3, 10.8], "optB88-vdW": [8.5, 9.4, 10.0], "RPBE": [9.5, 10.3, 10.8], "range": [1.2, 1.0, 0.9], "range_without_RPBE": [1.2, 1.0, 0.9]}}}, "in_rev-vdW-DF2": {"apart": {"CH3C(CH)C(CH2)CH3*": "C to 1 Ru and 1 Si; C to 1 Ru (×3)", "CH3C(C)C(CH2)CH3*": "C to 2 Ru and 1 Si; C to 1 Ru (×2); C to 1 Si", "H*": "H to 1 Ru"}, "along_the_path": {"before": {"eV_against_the_top_on_the_structures_mesh": -0.29, "parting_C1–H2_Å": 1.16, "bonded": "C to 2 Ru and 1 Si; H to 1 Ru; C to 1 Ru (×2)"}, "top": {"eV_against_the_top_on_the_structures_mesh": 0.0, "parting_C1–H2_Å": 1.62, "bonded": "C to 2 Ru and 1 Si; H to 1 Ru; C to 1 Ru (×2)"}, "after": {"eV_against_the_top_on_the_structures_mesh": -0.23, "parting_C1–H2_Å": 2.42, "bonded": "C to 2 Ru and 1 Si; H to 1 Ru; C to 1 Ru (×2)"}}, "at_the_top": {"bonds_to_the_slab_Å": {"C1–Si(s)": [1.84], "C1–Ru(s)": [2.1, 2.17], "H2–Ru(s)": [1.67], "C3–Ru(s)": [2.43], "C9–Ru(s)": [2.52]}, "own_bonds_Å": {"C1–C3": 1.42, "C3–C4": 1.52, "C3–C8": 1.46, "C8–C9": 1.4, "C8–C12": 1.5}, "bader_charge_e": -1.03, "bader_charges_e": {"C1": -0.97, "C3": -0.05, "C4": 0.03, "C8": -0.02, "C9": -0.15, "C12": 0.01}, "work_function_eV": {"clean": 5.14, "with_it": 4.17}, "d_band_centre_of_the_bonded_atoms_when_clean_eV": -1.33, "largest_move_of_a_slab_atom_Å": 0.3, "wavenumbers_cm-1": "737i 63 99 131 143 167 196 215 263 294 315 444 465 490 554 580 684 714 782 792 935 969 987 991 1009 1111 1254 1321 1339 1345 1355 1410 1418 1432 1439 1461 1846 2913 2914 2964 2995 3008 3012 3033 3098", "structure_Å": "C1 0.00 0.00 1.10; H2 -0.13 -1.53 1.61; C3 0.69 0.67 2.14; C4 1.61 -0.05 3.12; H5 1.10 -0.16 4.09; H6 1.87 -1.04 2.74; H7 2.54 0.50 3.30; C8 0.25 2.01 2.51; C9 -1.06 2.48 2.29; H10 -1.88 1.76 2.27; H11 -1.30 3.47 2.69; C12 1.22 2.90 3.23; H13 0.91 3.96 3.16; H14 2.24 2.81 2.83; H15 1.25 2.64 4.30; Si(s) -1.14 0.79 -0.10; Ru(s) 0.11 -1.77 -0.02; Ru(s) 1.72 0.63 -0.06; Ru(s) -1.73 3.13 -0.06"}}, "run_times": ["a search for a fragment's poses with the learned potential PET-MAD (79 atoms): 448 s on 16 vCPUs (AMD EPYC).", "a search for a step's saddles with the learned potential PET-MAD (79 atoms): 1,230 s on 16 vCPUs (Intel Xeon).", "rev-vdW-DF2 search for a saddle and its ends in our DFT code, with the learned potential PET-MAD choosing the steps, 2 runs (79 atoms): 296 to 568 s each on 16 vCPUs (AMD EPYC, Intel Xeon).", "rev-vdW-DF2 relaxation of a slab in our DFT code (64 atoms): 22 s on 16 vCPUs (AMD EPYC).", "rev-vdW-DF2 single point on a slab in our DFT code, with a search for lower electronic states, 3 runs (64 to 79 atoms): 13 to 259 s each on 16 vCPUs (AMD EPYC, Intel Xeon).", "r²SCAN+rVV10 single point on a slab in our DFT code, with a search for lower electronic states, 2 runs (64 to 79 atoms): 57 to 230 s each on 16 vCPUs (AMD EPYC, Intel Xeon).", "optB88-vdW single point on a slab in our DFT code, with a search for lower electronic states, 2 runs (64 to 79 atoms): 25 to 49 s each on 16 vCPUs (AMD EPYC).", "RPBE single point on a slab in our DFT code, with a search for lower electronic states, 2 runs (64 to 79 atoms): 15 to 23 s each on 16 vCPUs (AMD EPYC).", "searches for saddles and their ends with a learned potential, and not DFT (79 atoms): 19 s on one shared H100.", "rev-vdW-DF2 force constants of an adsorbate by finite differences in our DFT code, 3 runs (79 atoms): 340 to 444 s each on 16 vCPUs (AMD EPYC, Intel Xeon)."]}